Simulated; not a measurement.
{"formula": "Sr2InTaO6", "space_group": "P2_1/c", "property": "doping limits", "method": {"name": "r²SCAN supercells of the charged native defects, at one k-point, corrected for their size, and set against HSE06's band edges", "program": "VASP 6.6.1, with our DFT code for the band edges and the permittivity, and pydefect 0.10.1 for the correction", "known_error": "Where two crystals' limits differed by 0.75 eV or more, the one with the lower value had reached the higher measured carrier density in 26 of 26 p-type pairs, mostly against three oxides, and 36 of 47 n-type ones, and in wide gaps the limits can be too hopeful by 0.7 eV or more."}, "notes": ["The limits are from vacancies of Sr, In, Ta and O; interstitial Sr, In, Ta and O; the antisites O on Sr, O on Ta, O on In, Sr on O, Ta on O, Ta on Sr, Ta on In, In on O, In on Sr, Sr on Ta, Sr on In and In on Ta. Net charges are in brackets, with any spin. With its electrons paired, each is taken at its usual charges, or, if it has none, at growing charges of both signs, up to one that is too great for it, and beyond 4 only as far as its ions' full charges lead. Unpaired electrons are tried where one of those states has a level for them. A listed state needn't be the defect's stable one anywhere in the gap, and at a high charge may include carriers that the host traps beside it. The supercell has 80 atoms, and its images lie 11.5 Å apart. There, at one mean-value k-point, away from Γ, VASP relaxed 165 defect structures with PBEsol, and then, with r²SCAN, each defect's best at each charge that it held. A relaxation stops, often at its first step in the second functional, once it is predicted to gain under 4 meV more in the first or 8 meV in the second, and that gain is counted. One that runs out of steps may have up to 50 meV left. The size correction (after Kumagai and Oba) uses a static permittivity of 20 to 23 by axis.", "A limit is the Fermi level at which the first of these native defects costs nothing, and says nothing of whether a dopant dissolves or is shallow.", "The remaining notes are on the crystal's structure and ground state.", "In a wide-gap oxide of Ti, V, Nb, Ta, Mo or W, the gap in r²SCAN is typically 0 to 15% below the measured edge of absorption, by our tests."], "values": {"host_band_gap_eV": 5.84, "p_type_limit_above_valence_band_eV": 1.76, "n_type_limit_below_conduction_band_eV": 1.56, "growth_for_these_limits": "the best for each doping"}, "structure": {"cell": {"a": 5.735, "b": 5.766, "c": 9.933, "beta": 125.19}, "sites": [["Sr", "4e", 0.2555, 0.0292, 0.7496], ["In", "2a", 0, 0, 0], ["Ta", "2d", 0.5, 0, 0.5], ["O", "4e", 0.1913, 0.0158, 0.2606], ["O", "4e", 0.2623, 0.7064, 0.0352], ["O", "4e", 0.3327, 0.2264, 0.0375]], "relaxed_in": "r²SCAN", "starting_structure": "a measured one from the Crystallography Open Database"}, "ground_state": {"method": "r²SCAN", "program": "our DFT code", "energy_above_hull_meV_per_atom": 0, "magnetic_order": "none"}, "notes_on_the_results": {"notes": ["Aligned by the mean electrostatic potential, HSE06's valence-band top lies 0.76 eV below r²SCAN's, and its conduction-band bottom 0.31 eV above r²SCAN's, whose gap is 4.78 eV with the supercell's settings. These values leave out spin–orbit coupling, which narrows the ground state's gap by 0.03 eV. HSE06 can make a gap this wide too narrow, and both limits too hopeful. In our tests the limits were up to 0.7 eV too hopeful in main-group oxides and nitrides, and the gaps fell shortest in salts, while those of titanates and a tantalate were about right. The chemical potentials are bounded by the crystal's competing phases, calculated in our DFT code with r²SCAN at 0 K, and by O₂ at 1000 K and 1 bar, with free energies from CODATA and the NIST-JANAF tables. Any lower form of its own formula is ignored.", "p-type limit: 1.76 eV, counted from the valence-band top into the gap. With the Fermi level there, Ta on In (2+) costs nothing. This is in the growth that favours p-type doping most, with chemical potentials, counted from the elements at 0 K, of −4.85 eV for Sr, −3.22 eV for In, −10.24 eV for Ta and −1.10 eV for O, in equilibrium with O₂ gas at 1000 K and 1 bar, solid SrIn₂O₄ from the Materials Project and solid SrO from the Materials Project.", "In that growth, with the Fermi level at the valence-band top, the formation energies, in the order in which the donors would pin it, are −3.53 eV for Ta on In (2+), −2.13 eV for the O vacancy (2+), −2.40 eV for In on O (5+), −2.56 eV for Ta on O (7+), −0.89 eV for Ta on Sr (3+), −1.10 eV for interstitial Ta (5+), −0.34 eV for Sr on O (4+), −0.21 eV for interstitial In (3+), 0.30 eV for Ta on O (6+, spin 1/2), 0.45 eV for In on O (4+, spin 1/2), 0.25 eV for In on Sr (+), 2.05 eV for interstitial Ta (4+, spin 1/2), 2.64 eV for Ta on O (5+), 1.72 eV for In on O (3+), 1.37 eV for interstitial Sr (2+), 2.67 eV for Sr on O (3+, spin 1/2), 1.02 eV for the O vacancy (+, spin 1/2), 1.28 eV for Ta on In (+, spin 1/2), 5.49 eV for Ta on O (4+, spin 1/2), 3.30 eV for Ta on Sr (2+, spin 1/2), 3.48 eV for interstitial In (2+, spin 1/2), 4.46 eV for O on In (2+, spin 1/2), 4.92 eV for O on Sr (2+), 5.51 eV for Sr on O (2+), 5.67 eV for In on O (2+, spin 1/2), 8.67 eV for Ta on O (3+), 6.42 eV for O on Ta (2+, spin 3/2), 5.37 eV for O on Sr (+, spin 1/2), 5.76 eV for O on In (+), 12.61 eV for Ta on O (2+, spin 1/2), 6.37 eV for interstitial Sr (+, spin 1/2), 6.95 eV for interstitial In (+), 7.57 eV for O on Ta (+, spin 1), 9.25 eV for In on O (+), 10.15 eV for Sr on O (+, spin 1/2) and 17.07 eV for Ta on O (+). Ta on In (2+) has 6 O at 2.02 Å, where In had 6 O at 2.16 Å.", "n-type limit: 1.56 eV, counted from the conduction-band bottom into the gap. With the Fermi level there, the In vacancy (3−) costs nothing. This is in the growth that favours n-type doping most, with chemical potentials, counted from the elements at 0 K, of −2.67 eV for Sr, 0.00 eV for In, −3.64 eV for Ta and −3.46 eV for O, in equilibrium with elemental In, solid Sr₄Ta₂O₉ from Alexandria and solid Sr₅Ta₄O₁₅ from the Materials Project.", "In that growth, with the Fermi level at the conduction-band bottom, the formation energies, in the order in which the acceptors would pin it, are −4.68 eV for the In vacancy (3−), −1.49 eV for Sr on In (−), −2.70 eV for In on Ta (2−), −2.43 eV for the Sr vacancy (2−), −5.05 eV for O on In (5−), −4.12 eV for the Ta vacancy (5−), −3.16 eV for In on Ta (4−), −2.03 eV for Sr on Ta (3−), −2.63 eV for O on Sr (4−), −2.47 eV for O on In (4−, spin 1/2), −0.98 eV for interstitial O (2−), −0.67 eV for the Ta vacancy (4−, spin 1/2), −0.42 eV for O on Sr (3−, spin 1/2), −0.03 eV for O on In (3−), 0.20 eV for In on Sr (−), 1.45 eV for O on Ta (5−), 0.86 eV for the In vacancy (2−, spin 1/2), 3.59 eV for O on Ta (4−, spin 1/2), 1.84 eV for Sr on Ta (2−, spin 1/2), 2.17 eV for O on Sr (2−), 1.72 eV for In on Ta (−, spin 1/2), 1.93 eV for interstitial O (−, spin 1/2), 4.11 eV for O on In (2−, spin 1/2), 6.41 eV for O on Ta (3−), 6.75 eV for In on O (3−), 6.96 eV for In on O (2−, spin 1/2), 11.30 eV for Ta on O (3−), 9.71 eV for O on Ta (2−, spin 1/2), 11.60 eV for Ta on O (2−, spin 1/2), 6.44 eV for O on Sr (−, spin 1/2), 7.47 eV for In on O (−), 8.19 eV for O on In (−), 11.82 eV for Ta on O (−) and 13.72 eV for O on Ta (−, spin 1). For O on Ta (7−), a lower form of O on In (5−) and Sr on O (2−) there is only a rough estimate from PBEsol, by which each would pin the Fermi level later. Around the In vacancy (3−), its 6 nearest O (at first 2.16 Å away) move about 0.1 Å outwards.", "Interstitial Sr (3+), O on Sr (4+), O on Sr (3+), O on Ta (3+) and O on In (3+) are left out, since each doesn't hold that charge here, and takes electrons from the valence band or from distant atoms. Sr on O (4−) and In on Ta (3−) are left out, since each doesn't hold that charge here, and gives electrons to the conduction band or to distant atoms. Whether a defect holds a charge was tested only in PBEsol or r²SCAN, so a state that is left out might be held with the Fermi level between r²SCAN's band edge and HSE06's. A hole or an electron in a wide orbital that is made of a band's own states is taken to move with that band's edge from r²SCAN to HSE06. The formation energies above include that change, which is 0.76 eV for the In vacancy (2−, spin 1/2)."]}, "run_times": {"this_property": ["Our DFT code, r²SCAN single point (20 atoms, 36 k-points): 16 s on 4 vCPUs (Intel Xeon).", "Our DFT code, HSE06 single point with band energies (20 atoms, 24 k-points, bands at 6 k-points): 62 s on 16 vCPUs (AMD EPYC).", "Our DFT code, r²SCAN single point with band energies (20 atoms, 64 k-points, bands at 4 k-points): 21 s on 4 vCPUs (Intel Xeon).", "Our DFT code, r²SCAN DFPT Γ-point phonons, permittivity and Born charges with their ground state (20 atoms, 36 k-points, further k-points of its own for the field's response): 56 s on 16 vCPUs (AMD EPYC).", "pydefect, finite-size charge corrections, 240 runs: 1 to 3 s each on 4 vCPUs, summing to 8.3 min.", "Its runs, timed or not, include those on the perfect crystal, and any on an element, but not those behind its hull of competing phases."]}}